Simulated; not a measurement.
{"formula": "Sr2CuCrO3S", "space_group": "P4/nmm", "property": "electronic permittivity and Born charges", "method": {"name": "HSE06 perturbation theory, with the ions held, on the structure from r²SCAN, in its magnetic order and averaged over that order's domains", "program": "dft", "known_error": "In our tests of HSE06 on 15 magnetic insulators, beside four in which it gave no value or didn't finish, the electronic permittivity was typically 6% from the measured one, and no crystal's mean error was much over 10%, except in two compounds of Eu, whose values were 20 and 51% too high."}, "notes": ["The indices and the reflectance, at normal incidence, hold well below the gap and above the vibrations, and the polarisability is by Clausius and Mossotti's relation. A single permittivity is a mean over directions, and the single index and the reflectance follow from the mean electronic permittivity. The principal indices are listed lowest first, and the birefringence is their spread.", "Tensors have x along a and y in the plane of a and b, and a Born tensor is that of the atom at its site's listed position, with a row for each direction of the field. An element's sites are numbered in the structure's order.", "The structure's stability wasn't tested in HSE06.", "The remaining notes are on the crystal's structure and ground state.", "r²SCAN can choose the wrong magnetic order, or give one to a crystal that really has none."], "caution": "Some of these results are doubtful; see the notes after them.", "values": {"electronic_permittivity": 4.87, "refractive_index": 2.21, "principal_refractive_indices": [2.167, 2.225, 2.225], "birefringence": 0.058, "reflectance_below_the_gap": 0.142, "electronic_polarisability_Å3_per_formula_unit": 15.7, "electronic_permittivity_tensor": [[4.95, 0, 0], [0, 4.95, 0], [0, 0, 4.7]], "born_charges_e": [{"site": "Sr1", "mean": 2.57, "tensor": [[2.53, 0, 0], [0, 2.53, 0], [0, 0, 2.66]]}, {"site": "Sr2", "mean": 2.68, "tensor": [[2.4, 0, 0], [0, 2.4, 0], [0, 0, 3.22]]}, {"site": "Cu", "mean": 0.78, "tensor": [[0.96, 0, 0], [0, 0.96, 0], [0, 0, 0.42]]}, {"site": "Cr", "mean": 3.46, "tensor": [[3.82, 0, 0], [0, 3.82, 0], [0, 0, 2.74]]}, {"site": "O1", "mean": -2.41, "tensor": [[-1.87, 0, 0], [0, -1.87, 0], [0, 0, -3.48]]}, {"site": "O2", "mean": -2.55, "tensor": [[-1.87, 0, 0], [0, -3.87, 0], [0, 0, -1.91]]}, {"site": "S", "mean": -1.99, "tensor": [[-2.11, 0, 0], [0, -2.11, 0], [0, 0, -1.75]]}]}, "structure": {"origin_choice": 2, "cell": {"a": 3.901, "c": 15.342}, "sites": [["Sr", "2c", 0.25, 0.25, 0.1855], ["Sr", "2c", 0.25, 0.25, 0.4122], ["Cu", "2a", 0.75, 0.25, 0], ["Cr", "2c", 0.25, 0.25, 0.6945], ["O", "2c", 0.25, 0.25, 0.5719], ["O", "4f", 0.75, 0.25, 0.2895], ["S", "2c", 0.25, 0.25, 0.9087]], "relaxed_in": "r²SCAN", "starting_structure": "a calculated one from the Materials Project"}, "ground_state": {"method": "r²SCAN", "program": "dft", "energy_above_hull_meV_per_atom": 25, "magnetic_order": "antiferromagnetic"}, "notes_on_the_results": {"notes": ["Those differ slightly, which adds to the error of any difference between the runs, and can by itself fail a check.", "The field's k-mesh was a little too coarse. So HSE06's response is corrected by half of the change that PBEsol+U shows from that mesh to a converged one, since HSE06's electronic permittivity changed by about that share in our tests. Uncorrected, the mean electronic permittivity is 4.79.", "The remaining notes are on the crystal's structure and ground state.", "Without a U, the gap in r²SCAN of a compound with moments on an open d shell can be several times too narrow."]}, "run_times": {"this_property": ["HSE06 single point (32 atoms, 12 k-points, spin-polarised): 89 s on 16 vCPUs (Intel Xeon).", "HSE06 DFPT permittivity and Born charges with their ground state (32 atoms, 12 k-points, spin-polarised): 34 min on 32 vCPUs (Intel Xeon).", "PBEsol+U single point (32 atoms, 18 k-points, spin-polarised): 28 s on 4 vCPUs (AMD EPYC).", "PBEsol+U single point (32 atoms, 100 k-points, spin-polarised): 42 s on 16 vCPUs (Intel Xeon).", "PBEsol+U single point with band energies, 4 runs (32 atoms, 100 k-points, spin-polarised): from 51 s (bands at 5 k-points) to 68 s (bands at 47 k-points) on 16 vCPUs (Intel Xeon), summing to 4.0 min.", "PBEsol+U DFPT permittivity and Born charges with their ground state (32 atoms, 12 k-points, spin-polarised): 4.1 min on 16 vCPUs (Intel Xeon).", "PBEsol+U DFPT permittivity and Born charges with their ground state (32 atoms, 50 k-points, further k-points of its own for the field's response, spin-polarised): 6.0 min on 16 vCPUs (Intel Xeon).", "Together these used 22 vCPU-hours."]}}